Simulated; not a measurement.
{"material": "amorphous SiO₂/largely crystalline HfO₂ with an oxide layer of 50% Al and 50% Ga", "family": "dipole layers between amorphous silica and largely crystalline hafnia", "design": {"dopant": "Ga", "codopant": "Al", "share": 50}, "added_cations_1e14_per_cm2": {"Al": 3.63, "Ga": 3.63}, "method": "Learned potentials made this structure. NEP89 quenched the two films, and PET-MAD relaxed them, and then, with every mass set to 25 u, melted the middle of the stack at 5000 K, held it at 3200 K for 4.5 ps, cooled it to 1400 K in 9 ps and then to 100 K, and relaxed it. r²SCAN at 500 eV (PAW, Γ point, dipole correction) then relaxed it for up to 12 steps, towards 0.12 eV/Å. Atoms tagged 0 stayed where the potentials put them, and those tagged 2 moved as one body. The undoped stacks' and crystalline oxides' values were calculated beforehand in the DFT code, with the same PAW files. A threshold shift is the vacuum step of a blank, which is the same stack with a layer of HfO₂, less this stack's.", "check_against_measurements": "This method missed its check: for six elements, differences between mean shifts were 0.32 V off, where 0.25 was allowed and predicting no change gives 0.44. That supports a large change's direction, and not its size. The other quantities are unchecked. Measured with Al alone, in other stacks: +40 mV for each 10¹⁴/cm² (Suarez-Segovia et al., IEEE Electron Device Letters), and +0.12 V for 0.56 nm of its oxide (Zheng et al., IEEE Transactions on Electron Devices, 2022). No measured shift was compared for Ga.", "limits": "There is no silicon channel, gate metal or fixed charge, and the layer was put at the interface by hand. The potentials have no explicit long-range electrostatics. PET-MAD's energies favour large dipoles more than r²SCAN's do, so it probably exaggerates differences between layers. The slab's free faces can set its gap. The melt's height is fixed by an assumed volume for each oxide, which the added thickness mostly repeats.", "note": "This is one small glass. Its step scatters from glass to glass by 0.6 to 1.2 V, depending on the layer, so only the mean of many is a prediction. A state's shares are as the DFT code divides it among the atoms, and another division would give other shares.", "zero_of_the_shifts": "The blank only adds HfO₂ to HfO₂, which should shift nothing, yet its vacuum step lies 0.26 ± 0.05 V from that of the stack with no layer, for an unknown cause. So the zero of these shifts is unsure by about that much, and those from the blank were mostly more negative than the measured ones.", "threshold_shift_of_all_cells_V": {"mean": 0.173, "standard_error": 0.076, "cells": 128, "mean_from_the_stack_with_no_layer": 0.437}, "r2SCAN": {"vacuum_step_hafnia_less_silica_eV": -2.789, "slab_gap_eV": 2.629, "highest_filled_state_shares": {"Si": 0.03, "O": 0.95, "Hf": 0.0, "Al": 0.01, "Ga": 0.0}, "lowest_empty_state_shares": {"Si": 0.0, "O": 0.49, "Hf": 0.24, "Al": 0.0, "Ga": 0.26}, "threshold_shift_V": 1.828, "largest_force_left_eV_per_angstrom": 0.068, "dopants": {"Al": {"effective_coordination_number": 4.3, "oxygen_bond_angstrom": 1.804, "share_of_its_oxygens_on_Si": 0.56, "share_of_its_oxygens_on_Hf": 0.56}, "Ga": {"effective_coordination_number": 3.68, "oxygen_bond_angstrom": 1.857, "share_of_its_oxygens_on_Si": 0.42, "share_of_its_oxygens_on_Hf": 0.5}}, "Si_O_Si_bridges": 40, "oxygens_on_one_Si": 16, "O_O_bonds": 0}, "structure_from_the_learned_potentials": {"cell_angstrom": [10.5, 10.5, 29.0], "elements": "Si O Si O O Si Si O Si O O O O Si O Si O O O O Si O Si O O Si Si Si O O O O Si O O Si O O O Si O O O Si O Si O O O O O O O Si Si O O O O O O O Si Si Si O Si O O Si O O Hf Hf Hf Hf Hf O O O Hf Hf O Hf Hf O O O O O O Hf O O O O O O Hf Hf O Hf O O O O O O Hf O O O Hf O Hf O Hf Hf O O O O O Hf O Hf O O O O O Hf Hf O Hf Hf O O O O O O O O Al Ga O O O Al O O Ga O O Ga Al O O O O Al O Ga", "tags": "11110010100100000000010111100001010100101010001010110011000111111111001122212222211122112112121211111212111212122212112122121212122112212111212211111111111111111111", "positions_angstrom": [[7.839, 5.119, 9.104], [5.541, 3.149, 11.862], [10.382, 7.736, 14.419], [0.984, 0.492, 12.894], [0.617, 8.298, 5.954], [5.634, 7.336, 8.635], [6.526, 4.437, 11.817], [6.863, 6.361, 9.084], [1.859, 1.456, 11.739], [8.092, 10.269, 8.03], [0.619, 5.64, 6.09], [4.874, 7.947, 9.9], [3.835, 1.949, 5.464], [0.667, 4.243, 6.92], [4.625, 6.351, 7.809], [8.202, 0.136, 6.436], [4.425, 3.103, 7.705], [7.179, 9.641, 5.624], [0.771, 4.534, 8.518], [8.822, 2.155, 8.664], [4.677, 1.736, 8.544], [9.297, 5.853, 9.087], [8.435, 2.931, 7.298], [2.33, 8.682, 9.966], [7.445, 4.327, 10.477], [4.893, 6.803, 12.81], [4.739, 1.799, 11.604], [1.352, 7.004, 6.55], [7.817, 1.752, 6.313], [5.42, 7.312, 5.462], [9.778, 3.491, 6.598], [8.975, 6.917, 14.617], [3.579, 0.453, 6.107], [8.355, 2.252, 12.646], [2.006, 3.444, 6.487], [3.64, 8.407, 10.859], [9.753, 10.49, 5.956], [1.272, 7.04, 8.183], [3.515, 7.276, 12.055], [5.799, 8.831, 6.029], [6.027, 0.741, 12.227], [2.869, 7.014, 6.001], [3.37, 1.585, 12.444], [7.788, 0.97, 9.079], [6.238, 1.427, 8.868], [0.658, 9.84, 6.452], [9.862, 4.527, 12.341], [2.009, 0.063, 5.897], [10.263, 9.372, 10.394], [0.725, 9.852, 8.061], [8.024, 0.603, 10.594], [8.436, 10.143, 12.892], [3.978, 0.544, 7.685], [3.627, 3.347, 6.31], [7.872, 6.35, 15.625], [1.677, 0.625, 10.355], [5.976, 8.555, 7.622], [4.214, 4.76, 5.711], [7.401, 4.099, 7.821], [4.51, 6.237, 14.353], [6.898, 5.017, 15.769], [4.178, 1.794, 10.083], [8.866, 3.715, 13.246], [0.459, 5.952, 9.197], [7.742, 0.885, 12.146], [5.531, 5.684, 11.85], [1.136, 9.75, 9.648], [2.126, 4.919, 13.178], [4.566, 9.791, 5.546], [4.319, 6.324, 6.206], [0.122, 8.062, 12.892], [1.045, 5.892, 10.661], [6.733, 4.43, 22.006], [9.32, 2.676, 23.104], [4.07, 9.679, 23.097], [10.228, 2.817, 19.441], [9.322, 9.676, 23.102], [8.173, 0.93, 23.53], [5.324, 6.177, 21.521], [2.602, 6.178, 21.717], [1.486, 4.429, 22.008], [2.135, 8.08, 18.129], [1.206, 4.431, 19.795], [5.118, 2.779, 19.345], [9.319, 6.175, 23.104], [5.364, 4.432, 23.481], [3.821, 5.158, 16.594], [6.424, 4.404, 19.78], [0.114, 7.931, 23.47], [8.993, 7.643, 19.13], [5.909, 8.037, 12.933], [1.486, 7.93, 22.001], [2.59, 0.304, 15.878], [8.172, 4.429, 23.532], [6.384, 7.953, 19.807], [0.113, 4.425, 23.478], [1.455, 4.132, 15.946], [1.294, 1.2, 19.823], [4.282, 9.681, 16.244], [1.946, 0.951, 17.992], [1.102, 6.983, 15.118], [6.735, 7.924, 22.002], [0.979, 2.748, 17.803], [2.599, 2.681, 21.72], [5.803, 9.42, 17.694], [3.541, 2.311, 18.162], [8.901, 1.391, 19.398], [0.075, 2.671, 21.522], [2.361, 4.317, 17.89], [7.854, 6.175, 21.71], [9.087, 4.64, 19.436], [5.32, 2.687, 21.521], [6.736, 0.929, 22.002], [2.599, 9.68, 21.709], [10.398, 6.279, 19.458], [5.362, 0.931, 23.469], [7.444, 7.955, 17.964], [4.942, 9.454, 19.497], [8.173, 7.922, 23.53], [3.885, 4.513, 19.338], [7.849, 2.681, 21.716], [2.923, 7.933, 23.528], [8.212, 9.976, 17.418], [4.07, 2.681, 23.107], [1.25, 7.79, 19.911], [1.484, 0.929, 22.003], [10.371, 9.279, 15.133], [2.923, 0.928, 23.528], [1.366, 6.203, 17.9], [0.072, 9.68, 21.517], [5.364, 7.93, 23.473], [7.692, 4.427, 17.916], [2.45, 5.579, 14.882], [2.922, 4.432, 23.538], [4.071, 6.18, 23.106], [5.017, 6.105, 19.53], [5.322, 9.675, 21.514], [8.599, 6.246, 17.114], [0.091, 1.221, 15.964], [3.819, 7.694, 19.327], [0.079, 6.174, 21.524], [6.027, 0.82, 19.701], [0.113, 0.924, 23.476], [7.846, 9.676, 21.72], [1.014, 4.595, 11.854], [7.494, 0.98, 18.396], [3.467, 7.944, 16.496], [4.086, 9.733, 11.654], [3.36, 10.014, 18.376], [10.417, 3.09, 16.092], [9.142, 3.258, 17.346], [6.56, 2.593, 17.9], [9.988, 9.548, 12.133], [6.703, 7.49, 15.89], [1.31, 2.902, 11.502], [1.16, 0.273, 14.703], [5.297, 9.652, 12.904], [9.445, 3.505, 14.721], [7.432, 4.524, 13.153], [6.067, 6.194, 17.866], [0.84, 9.633, 17.735], [5.323, 6.053, 16.029], [5.036, 10.036, 14.563], [9.878, 10.126, 16.727]]}, "structure_after_r2SCAN": {"cell_angstrom": [10.5, 10.5, 29.0], "elements": "Si O Si O O Si Si O Si O O O O Si O Si O O O O Si O Si O O Si Si Si O O O O Si O O Si O O O Si O O O Si O Si O O O O O O O Si Si O O O O O O O Si Si Si O Si O O Si O O Hf Hf Hf Hf Hf O O O Hf Hf O Hf Hf O O O O O O Hf O O O O O O Hf Hf O Hf O O O O O O Hf O O O Hf O Hf O Hf Hf O O O O O Hf O Hf O O O O O Hf Hf O Hf Hf O O O O O O O O Al Ga O O O Al O O Ga O O Ga Al O O O O Al O Ga", "tags": "11110010100100000000010111100001010100101010001010110011000111111111001122212222211122112112121211111212111212122212112122121212122112212111212211111111111111111111", "positions_angstrom": [[7.804, 5.097, 9.116], [5.376, 3.173, 11.885], [10.119, 7.92, 14.424], [0.795, 0.597, 12.859], [0.617, 8.298, 5.954], [5.634, 7.336, 8.635], [6.338, 4.472, 11.792], [6.863, 6.361, 9.084], [1.74, 1.527, 11.726], [8.092, 10.269, 8.03], [0.619, 5.64, 6.09], [4.852, 7.935, 9.901], [3.835, 1.949, 5.464], [0.667, 4.243, 6.92], [4.625, 6.351, 7.809], [8.202, 0.136, 6.436], [4.425, 3.103, 7.705], [7.179, 9.641, 5.624], [0.771, 4.534, 8.518], [8.822, 2.155, 8.664], [4.677, 1.736, 8.544], [9.274, 5.799, 9.122], [8.435, 2.931, 7.298], [2.304, 8.76, 9.934], [7.284, 4.332, 10.476], [4.728, 6.872, 12.814], [4.63, 1.792, 11.6], [1.352, 7.004, 6.55], [7.817, 1.752, 6.313], [5.42, 7.312, 5.462], [9.778, 3.491, 6.598], [8.71, 7.105, 14.623], [3.579, 0.453, 6.107], [8.243, 2.322, 12.628], [2.006, 3.444, 6.487], [3.614, 8.472, 10.804], [9.753, 10.49, 5.956], [1.272, 7.04, 8.183], [3.395, 7.402, 12.04], [5.799, 8.831, 6.029], [5.952, 0.792, 12.265], [2.869, 7.014, 6.001], [3.25, 1.594, 12.432], [7.788, 0.97, 9.079], [6.238, 1.427, 8.868], [0.658, 9.84, 6.452], [9.71, 4.596, 12.281], [2.009, 0.063, 5.897], [10.208, 9.392, 10.36], [0.725, 9.852, 8.061], [7.983, 0.618, 10.612], [8.334, 10.209, 12.915], [3.978, 0.544, 7.685], [3.627, 3.347, 6.31], [7.581, 6.618, 15.638], [1.572, 0.689, 10.354], [5.976, 8.555, 7.622], [4.214, 4.76, 5.711], [7.401, 4.099, 7.821], [4.258, 6.39, 14.365], [6.599, 5.285, 15.767], [4.135, 1.781, 10.068], [8.692, 3.816, 13.187], [0.439, 5.956, 9.18], [7.648, 0.942, 12.145], [5.322, 5.708, 11.882], [1.088, 9.794, 9.638], [1.905, 5.068, 13.213], [4.566, 9.791, 5.546], [4.319, 6.324, 6.206], [-0.047, 8.177, 12.909], [1.004, 5.945, 10.654], [6.191, 4.725, 21.957], [8.779, 2.972, 23.056], [3.528, 9.974, 23.048], [9.754, 3.088, 19.389], [8.781, 9.971, 23.053], [7.632, 1.225, 23.481], [4.782, 6.472, 21.472], [2.061, 6.474, 21.668], [0.945, 4.725, 21.96], [1.722, 8.325, 18.077], [0.721, 4.703, 19.771], [4.663, 3.076, 19.306], [8.778, 6.47, 23.055], [4.822, 4.727, 23.432], [3.487, 5.421, 16.646], [5.951, 4.7, 19.742], [-0.428, 8.227, 23.422], [8.535, 7.96, 19.146], [5.791, 8.066, 12.977], [0.945, 8.225, 21.952], [2.256, 0.561, 15.839], [7.631, 4.725, 23.484], [5.911, 8.238, 19.768], [-0.428, 4.72, 23.429], [1.138, 4.369, 15.947], [0.797, 1.47, 19.767], [3.921, 9.94, 16.18], [1.496, 1.21, 17.943], [0.824, 7.191, 15.176], [6.194, 8.22, 21.953], [0.54, 3.026, 17.778], [2.058, 2.977, 21.672], [5.415, 9.759, 17.67], [3.083, 2.59, 18.163], [8.387, 1.705, 19.355], [-0.466, 2.967, 21.474], [1.937, 4.582, 17.894], [7.312, 6.47, 21.662], [8.618, 4.908, 19.411], [4.779, 2.983, 21.472], [6.195, 1.224, 21.954], [2.058, 9.975, 21.66], [9.925, 6.564, 19.389], [4.821, 1.226, 23.42], [7.032, 8.256, 17.946], [4.489, 9.743, 19.446], [7.632, 8.217, 23.481], [3.423, 4.804, 19.352], [7.307, 2.976, 21.667], [2.382, 8.228, 23.479], [7.821, 10.257, 17.372], [3.529, 2.976, 23.058], [0.776, 8.063, 19.853], [0.942, 1.224, 21.954], [10.068, 9.477, 15.115], [2.381, 1.223, 23.479], [0.936, 6.459, 17.878], [-0.47, 9.976, 21.468], [4.822, 8.225, 23.425], [7.282, 4.683, 17.871], [2.177, 5.789, 14.887], [2.381, 4.728, 23.489], [3.53, 6.475, 23.058], [4.571, 6.389, 19.461], [4.781, 9.97, 21.465], [8.271, 6.52, 17.142], [-0.212, 1.434, 15.98], [3.372, 7.977, 19.291], [-0.463, 6.47, 21.475], [5.571, 1.121, 19.684], [-0.428, 1.22, 23.428], [7.304, 9.972, 21.671], [0.875, 4.676, 11.843], [7.019, 1.247, 18.323], [3.122, 8.212, 16.494], [4.104, 9.804, 11.567], [2.917, 10.3, 18.353], [10.092, 3.321, 16.103], [8.736, 3.527, 17.291], [6.109, 2.878, 17.858], [9.865, 9.639, 12.069], [6.419, 7.763, 15.886], [1.234, 2.993, 11.53], [0.825, 0.476, 14.675], [5.207, 9.691, 12.904], [9.21, 3.662, 14.683], [7.255, 4.594, 13.119], [5.69, 6.478, 17.831], [0.428, 9.873, 17.699], [5.008, 6.28, 16.033], [4.753, 10.115, 14.512], [9.481, 10.351, 16.661]]}, "run_times": ["melt and quench of 2 cells with the learned potential PET-MAD, 64 runs (164 atoms): 2,013 to 5,082 s each on 4 vCPUs (AMD EPYC, Intel Xeon).", "r²SCAN relaxation, 128 runs (164 atoms): 107 to 628 s each on 16 vCPUs (AMD EPYC, Intel Xeon).", "HSE06 single point, 4 runs (164 atoms): 346 to 918 s each on 16 vCPUs (AMD EPYC, Intel Xeon)."]}